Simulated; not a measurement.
{"formula": "LiScO2", "space_group": "I4_1/amd", "property": "point defect", "of": {"defect": "Sc vacancy"}, "method": {"name": "HSE06 supercell at one k-point, with the atoms held where r²SCAN left them after a search in PBEsol, and corrected for its size", "program": "VASP 6.6.1, with our DFT code for the band gap and the permittivities, and pydefect 0.10.1 for the correction", "known_error": "This sort of defect wasn't checked systematically, but donors' levels deeper than 0.1 eV were 0.3 eV from measured ones on average, and anion vacancies' 0.5 eV; it binds localised holes less deeply than our study in r²SCAN, by up to 2 eV in the widest gaps."}, "notes": ["Charges from +3 to −3 were calculated, in a supercell of 96 atoms whose images lie 10.0 Å apart. There, at one mean-value k-point, away from Γ, VASP relaxed 49 defect structures with PBEsol, and then, with r²SCAN, the best at each charge that the defect held. A relaxation stops, often at its first step in the second functional, once it is predicted to gain under 4 meV more in the first or 8 meV in the second, and that gain is counted. One that runs out of steps may have up to 50 meV left. The size correction (after Kumagai and Oba) uses a static permittivity of 17 to 35 by axis.", "At a charge of −1 or above, the vacancy's holes can bond the anions around it in many ways. So further starting structures brought those anions together, or moved one towards the empty site. The most promising new structures, if any, were also relaxed in r²SCAN, and count where it finds them clearly lower. A still lower one isn't ruled out.", "Only the nearest neighbours are listed, so longer bonds may be left out.", "The remaining notes are on the crystal's structure and ground state.", "The gap in r²SCAN is typically 20 to 30% too narrow, by our tests."], "caution": "Some of these results are doubtful; see the notes after them.", "structure": {"origin_choice": 2, "cell": {"a": 4.18, "c": 9.277}, "sites": [["Li", "4a", 0, 0.75, 0.125], ["Sc", "4b", 0, 0.25, 0.375], ["O", "8e", 0, 0.25, 0.1461]], "relaxed_in": "r²SCAN", "starting_structure": "a calculated one from the Materials Project"}, "values": {"host_band_gap_eV": 5.75, "stable_charges": null, "transition_levels": [{"charges": "+3/+1", "above_valence_band_eV": null, "below_conduction_band_eV": null}, {"charges": "+1/-3", "above_valence_band_eV": 1.39, "below_conduction_band_eV": 4.37}]}, "ground_state": {"method": "r²SCAN", "program": "our DFT code", "energy_above_hull_meV_per_atom": 0, "magnetic_order": "none"}, "notes_on_the_results": {"notes": ["VASP then ran HSE06 on five of the defect's structures and on the perfect cell, with the atoms held. Those are the states that were stable in r²SCAN or might become so. The valence-band top is the perfect cell's highest level, moved by r²SCAN's step from its k-point to the true top, and the gap of 5.8 eV is HSE06's by our DFT code.", "A hybrid can put a charge's structures and spins in another order than r²SCAN does, and tends to favour bonds between anions. So any other one that r²SCAN had relaxed was to be repeated too, if by r²SCAN's differences of energy it would come within 0.2 eV of being stable in HSE06, within 0.5 eV at a charge that HSE06 hadn't yet run, or within 0.8 eV where it has more such bonds than r²SCAN's choice. That added two runs, at a charge of +3. By those, the charge of +3 comes out stable too. One further state at a charge of +2 was left out, since r²SCAN holds its carriers only loosely. It is probably stable all the same.", "The level (+3/+1) isn't settled: at a charge of +2, its electron might trap itself in so polar a crystal, and no distortion that would trap it was calculated. The charge of +1 may not be stable at all, since the state at a charge of +2 may lie lower. (+1/−3) lies 1.39 eV above the valence-band top and 4.37 eV below the conduction-band bottom. It takes more than one electron at once, but a charge between may be stable, so a negative U isn't shown.", "Counting from the valence-band top, the study from r²SCAN's energies, in the same gap, has (+1/−2) unsettled at 1.15 eV; (−2/−3) at 1.75 eV. That study's energy at a charge of −2 isn't plain r²SCAN's, whose self-interaction tends to spread a carrier. The trapped hole's energy is taken from its orbital, as calculated in the same structure without that carrier.", "At a charge of −3, its 6 nearest O (at first 2.11 Å away) move about 0.15 Å outwards. At a charge of +1, one O atom nearby moves 1.6 Å towards the site, and then has 2 O at 1.48 Å. At a charge of +3, one O atom nearby moves 1.7 Å towards the site, and then has 2 O at 1.39 to 1.56 Å, while one other O atom moves 1.3 Å towards the site, and 4 atoms have between them formed 3 O–O bonds of 1.39 to 1.56 Å.", "At a charge of +1, HSE06 leaves a force of 1.1 eV/Å, net of any in the perfect cell, on an atom, so that state might gain up to some tenths of an eV by relaxing. With self-interaction taken out, the study in r²SCAN traps a hole 1.75 eV from the valence-band top, at a charge of −2. Methods can differ by half an eV or more on such a carrier, even on one structure.", "The study in r²SCAN has these doubts, which the hybrid hasn't tested. With the Fermi level at the conduction-band bottom, Li on Sc's site and a distant vacancy of Li together cost 1.2 eV less, so there this vacancy may turn into such a pair.", "HSE06 often makes so wide a gap too narrow, by a few tenths of an eV or, in the widest, by over 2 eV, so levels may lie further from one edge or both than is given, and one just inside the true gap may be missed.", "Separate calculations, on this crystal or similar ones, suggest that, at a charge of −1, −2 or −3, the vacancy may have a lower structure than this search found, in which an atom of another element has left its own site for the empty one. So the values that this is estimated to change most aren't given, and others may be off by some tenths of an eV. The other values and notes are for the structures that were found, which may persist behind a barrier that wasn't calculated.", "The remaining notes are on the crystal's structure and ground state.", "Learned potentials relaxed some other structures of this formula and put them higher, and DFT didn't calculate them, so one may still be lower."]}, "run_times": {"this_property": ["Our DFT code, r²SCAN single point (8 atoms, 128 k-points): 4 s on 4 vCPUs (Intel Xeon 6975P-C).", "Our DFT code, HSE06 single point with band energies (8 atoms, 75 k-points, bands at 2 k-points): 14 s on 16 vCPUs (Intel Xeon).", "Our DFT code, r²SCAN single point with band energies (8 atoms, 245 k-points, bands at 4 k-points): 10 s on 4 vCPUs (Intel Xeon).", "Our DFT code, r²SCAN DFPT Γ-point phonons, permittivity and Born charges with their ground state (8 atoms, 128 k-points, further k-points of its own for the field's response): 22 s on 4 vCPUs (AMD EPYC).", "pydefect, finite-size charge corrections, 66 runs: 2 to 11 s each on 4 vCPUs, summing to 2.8 min.", "Its runs, timed or not, include those on the perfect crystal, and the semilocal search for the defect's structures."]}}